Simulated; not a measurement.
{"formula": "CdTe", "space_group": "F-43m", "property": "surface energy and band edges", "of": {"face": "(1 0 0)", "termination": "half a plane of Cd, with Te at 1.63 Å beneath it as cut"}, "method": {"name": "r²SCAN+rVV10 on a slab, with HSE06 for the band edges that are marked so", "program": "dft", "known_error": "In our tests on ten faces, ionisation energies were on average 0.4 eV off in HSE06 and 0.8 in r²SCAN, and up to 1.1 and 1.7 too low (MgO), and seven faces' affinities 0.3 and 0.4 eV off on average, and up to 0.9 and 1.2; the surface energy is untested."}, "notes": ["The cut leaves half of one plane on each side, and a face that ends in a whole plane can have very different values. The measurements needn't be of this ending.", "The cut breaks 9.4 Cd–Te (2.82 Å) bonds per nm², for the two new faces together.", "The slab is bare and stoichiometric. A learned potential (PET-OMat) chose its cut and starting positions, from which r²SCAN+rVV10 relaxed it, with its middle held. A reconstruction may have been missed.", "The remaining notes are on the crystal's structure and ground state.", "Without spin–orbit coupling, a narrow gap in r²SCAN+rVV10 of a compound of Sb, Te, Hg or Tl can be too wide as well as too narrow.", "With spin–orbit coupling a gap in r²SCAN+rVV10 is usually too narrow, so it needn't be nearer the real one than the gap without."], "caution": "Some of these results are doubtful; see the notes after them.", "structure": {"cell": {"a": 6.52}, "sites": [["Cd", "4a", 0, 0, 0], ["Te", "4c", 0.25, 0.25, 0.25]], "relaxed_in": "r²SCAN+rVV10", "starting_structure": "a measured one from the Crystallography Open Database", "slab": {"atoms": 28, "thickness_A": 22.8, "surface_cell": {"a": 6.52, "b": 6.52, "gamma": 90.0}}}, "values": {"surface_energy_J_per_m2": 0.44, "ionisation_energy_eV": 5.32, "electron_affinity_eV": 4.15, "ionisation_energy_hse06_eV": 5.53, "electron_affinity_hse06_eV": 3.96, "gap_at_face_eV": 1.17, "tensile_surface_stress_averaged_over_directions_N_per_m": 0.1, "outer_atoms_move_out_from_slab_middle_A": {"Cd": -1.51}}, "measured": ["The measured ionisation energy is 5.78 eV, on the (110) face (quoted by Ye, arXiv:1603.01428, 2016).", "The measured electron affinity is 4.28 eV (quoted by Devi et al., Beilstein Journal of Nanotechnology, 2025).", "A measured value depends on the face, and on how clean and flat the surface was.", "Measured on CdTe (cubic, F-43m): electron affinity 4.28 eV.", "Measured on CdTe (zinc blende, F-43m): electron affinity 4.28 eV (300 K).", "Measured on CdTe (F-43m): ionisation energy 5.8 eV.", "Measured on CdTe (F-43m): ionisation energy 5.9 eV (photoemission threshold)."], "ground_state": {"method": "r²SCAN+rVV10", "program": "dft", "energy_above_hull_meV_per_atom": 0, "magnetic_order": "none"}, "notes_on_the_results": {"notes": ["Relaxing moves Cd atoms by up to 1.5 Å, so the values are of a face that has rearranged, and may no longer end as it was cut.", "The values leave out spin–orbit coupling, which takes the crystal's gap from 1.17 to 0.91 eV, and can move both band edges."]}, "run_times": {"this_property": ["The learned potential PET-OMat, screening and relaxations of candidate slabs, 4 runs (at most 128 atoms): from 16 s (1 face) to 38 s (7 faces) on 16 vCPUs, summing to 2.1 min.", "r²SCAN+rVV10 relaxation in a fixed cell, 4 runs (cell with vacuum): from 67 s (14 atoms, 12 k-points, 4 steps) to 2.7 min (28 atoms, 9 k-points, 3 steps) on 16 vCPUs (AMD EPYC), summing to 7.3 min.", "r²SCAN+rVV10 single point, 10 runs: from 6 s (4 atoms, 128 k-points) to 2.9 min (20 atoms, 16 k-points, cell with vacuum) on 4 vCPUs (AMD EPYC), summing to 9.1 min.", "r²SCAN+rVV10 single point, 9 runs: from 19 s (2 atoms, 3,168 k-points) to 13 min (28 atoms, 72 k-points, cell with vacuum) on 16 vCPUs, summing to 32 min.", "r²SCAN+rVV10 single point (64 atoms, 30 k-points, cell with vacuum): 13 min on 32 vCPUs (AMD EPYC).", "r²SCAN+rVV10 single point with band energies, 2 runs (cell with vacuum): 88 s (20 atoms, 20 k-points, bands at 22 k-points) and 2.6 min (28 atoms, 16 k-points, bands at 16 k-points) on 16 vCPUs (AMD EPYC).", "r²SCAN+rVV10 single point with band energies, 2 runs (2 atoms, bands at 1 k-point): 3 s (5×5×5 k-mesh) and 4 s (6×6×6 k-mesh) on 4 vCPUs (AMD EPYC).", "HSE06 single point, 3 runs: from 14 s (2 atoms, 6×6×6 k-mesh) to 3.5 min (20 atoms, 4 k-points, cell with vacuum) on 16 vCPUs, summing to 6.3 min.", "Together these used 21 vCPU-hours.", "These runs were for 5 cuts of its faces together."]}}